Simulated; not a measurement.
{"material": "amorphous SiO₂/largely crystalline HfO₂ with an oxide layer of 50% Sm and 50% Ti", "family": "dipole layers between amorphous silica and largely crystalline hafnia", "design": {"dopant": "Ti", "codopant": "Sm", "share": 50}, "added_cations_1e14_per_cm2": {"Sm": 3.63, "Ti": 3.63}, "method": "Learned potentials made this structure. NEP89 quenched the two films, and PET-MAD relaxed them, and then, with every mass set to 25 u, melted the middle of the stack at 5000 K, held it at 3200 K for 4.5 ps, cooled it to 1400 K in 9 ps and then to 100 K, and relaxed it. r²SCAN in our DFT code at 500 eV (PAW, Γ point, dipole correction) then relaxed it for up to 12 steps, towards 0.12 eV/Å. Atoms tagged 0 stayed where the potentials put them, and those tagged 2 moved as one body. The undoped stacks' and crystalline oxides' values were calculated beforehand in our DFT code, with the same PAW files. A threshold shift is the vacuum step of a blank, which is the same stack with a layer of HfO₂, less this stack's. The learned potential is poor for open 4f shells, so it melted Y in place of Sm, and only the DFT relaxation tells the two apart. There Sm is trivalent, with its 4f electrons held in the core, so their levels are left out of the gap.", "check_against_measurements": "This method missed its check: for six elements, differences between mean shifts were 0.32 V off, where 0.25 was allowed and predicting no change gives 0.44. That supports a large change's direction, and not its size. The other quantities are unchecked. No measured shift was compared for Sm. Measured with Ti alone, in other stacks: about +0.25 V for 1 nm of its oxide (Maeng et al., Applied Physics Letters 96, 082905, 2010).", "limits": "There is no silicon channel, gate metal or fixed charge, and the layer was put at the interface by hand. The potentials have no explicit long-range electrostatics. PET-MAD's energies favour large dipoles more than r²SCAN's do, so it probably exaggerates differences between layers. The slab's free faces can set its gap. The melt's height is fixed by an assumed volume for each oxide, which the added thickness mostly repeats.", "note": "This is one small glass. Its step scatters from glass to glass by 0.6 to 1.2 V, depending on the layer, so only the mean of many is a prediction. A state's shares are as our DFT code divides it among the atoms, and another division would give other shares.", "caution": "Some of these results are doubtful; see the notes after them.", "zero_of_the_shifts": "The blank only adds HfO₂ to HfO₂, which should shift nothing, yet its vacuum step lies 0.26 ± 0.05 V from that of the stack with no layer, for an unknown cause. So the zero of these shifts is unsure by about that much, and those from the blank were mostly more negative than the measured ones. This layer's mean shift is negative from the blank and positive from the stack with no layer, so the calculation doesn't show which way it moves a threshold.", "threshold_shift_of_all_cells_V": {"mean": -0.202, "standard_error": 0.065, "cells": 126, "mean_from_the_stack_with_no_layer": 0.062}, "r2SCAN": {"vacuum_step_hafnia_less_silica_eV": -0.361, "slab_gap_eV": 2.885, "highest_filled_state_shares": {"Si": 0.0, "O": 0.95, "Hf": 0.05, "Sm": 0.0, "Ti": 0.0}, "lowest_empty_state_shares": {"Si": 0.01, "O": 0.23, "Hf": 0.01, "Sm": 0.03, "Ti": 0.72}, "threshold_shift_V": -1.035, "largest_force_left_eV_per_angstrom": 0.082, "dopants": {"Sm": {"effective_coordination_number": 5.07, "oxygen_bond_angstrom": 2.299, "share_of_its_oxygens_on_Si": 0.35, "share_of_its_oxygens_on_Hf": 0.6}, "Ti": {"effective_coordination_number": 4.51, "oxygen_bond_angstrom": 1.881, "share_of_its_oxygens_on_Si": 0.18, "share_of_its_oxygens_on_Hf": 0.71}}, "Si_O_Si_bridges": 42, "oxygens_on_one_Si": 12, "O_O_bonds": 0}, "structure_from_the_learned_potentials": {"cell_angstrom": [10.5, 10.5, 29.0], "elements": "Si O O Si O O O O O O O O O O Si O O O O Si O Si O Si O O O Si O O Si O Si Si O O O O O Si O O Si Si Si Si Si O O O O O O Si Si O O O Si Si Si Si O O O O O O Si Si O O O O Hf O O Hf Hf O O Hf O O O O O Hf Hf O O Hf Hf O O Hf O O O O O Hf O O O Hf Hf Hf O O Hf O O O Hf O O O O O O O O Hf O Hf Hf Hf Hf O O O O O O O O Hf Hf Hf Hf O O O O O O O O Sm O O Ti Ti O Sm O O Ti Ti O Sm O O O Sm", "tags": "1001111100110100100000001010110110011001000101000001100100111100111110012212212222211111122211212111212122211212122211221122112121112212122211111111111111111111111111", "positions_angstrom": [[5.167, 5.106, 9.83], [6.033, 1.217, 6.275], [3.886, 8.082, 8.591], [5.897, 7.939, 11.135], [10.482, 1.944, 11.218], [10.067, 7.151, 11.422], [0.332, 0.28, 9.34], [6.368, 4.081, 10.241], [4.447, 2.524, 8.001], [1.002, 2.716, 5.238], [10.05, 3.002, 15.457], [7.98, 2.545, 11.622], [8.086, 0.843, 7.96], [1.431, 7.731, 9.69], [3.244, 1.565, 8.531], [6.092, 9.52, 7.807], [3.809, 4.452, 10.36], [9.304, 9.105, 8.009], [6.905, 5.936, 6.003], [1.547, 9.244, 5.842], [5.449, 5.414, 8.254], [9.769, 4.477, 8.47], [0.288, 3.91, 7.37], [2.596, 6.413, 5.965], [5.003, 3.176, 16.111], [10.462, 9.365, 5.562], [8.574, 0.205, 10.398], [6.982, 0.121, 6.977], [5.453, 8.245, 12.638], [7.522, 7.768, 11.143], [2.14, 1.703, 5.853], [8.335, 5.196, 11.477], [8.535, 6.753, 11.856], [4.805, 9.402, 8.778], [7.857, 9.764, 5.909], [8.855, 3.518, 9.392], [1.801, 0.291, 11.934], [8.753, 5.523, 7.78], [1.642, 5.239, 5.367], [0.866, 3.413, 14.633], [5.622, 3.816, 6.102], [9.032, 7.354, 5.946], [8.516, 5.862, 6.216], [9.006, 1.29, 11.557], [4.952, 2.414, 6.451], [1.158, 1.004, 10.592], [9.152, 8.893, 6.374], [4.192, 6.049, 5.945], [2.104, 0.169, 5.301], [2.278, 7.878, 5.26], [9.487, 4.816, 5.355], [2.487, 1.777, 9.975], [9.05, 0.517, 12.962], [5.515, 5.344, 6.618], [2.284, 7.912, 8.342], [5.419, 9.232, 10.271], [2.138, 6.531, 7.52], [2.01, 1.713, 7.489], [9.222, 10.5, 8.906], [2.266, 0.706, 13.496], [0.797, 6.492, 10.516], [7.88, 3.852, 10.672], [3.814, 0.082, 8.369], [1.738, 9.137, 7.445], [0.214, 5.316, 9.568], [1.798, 6.083, 11.723], [5.32, 6.54, 10.608], [3.846, 0.989, 13.701], [5.678, 8.294, 14.228], [0.465, 4.179, 5.78], [3.65, 2.209, 5.503], [7.419, 1.737, 15.405], [7.223, 10.066, 23.696], [1.975, 3.054, 23.713], [7.552, 1.355, 19.598], [1.976, 10.059, 23.701], [4.419, 6.551, 23.762], [9.846, 6.525, 17.843], [5.848, 3.055, 22.222], [9.663, 3.058, 23.759], [7.223, 3.062, 23.689], [0.603, 10.06, 22.229], [9.664, 6.562, 23.753], [1.593, 2.196, 13.798], [8.025, 7.154, 16.957], [0.764, 10.048, 20.092], [4.271, 5.798, 16.323], [2.034, 4.972, 19.662], [7.77, 4.668, 19.652], [1.975, 6.562, 23.712], [4.419, 3.049, 23.757], [0.605, 3.061, 22.238], [8.483, 3.214, 16.702], [3.833, 1.628, 18.965], [9.988, 4.809, 21.944], [10.018, 10.302, 17.951], [2.011, 8.307, 21.75], [9.48, 9.896, 16.077], [6.057, 3.05, 20.085], [0.696, 4.484, 13.417], [7.26, 8.309, 21.744], [1.869, 8.234, 19.52], [9.986, 8.311, 21.938], [8.618, 2.981, 20.104], [2.014, 4.812, 21.756], [8.518, 8.31, 23.326], [3.267, 1.302, 23.335], [5.062, 3.062, 18.279], [8.837, 1.597, 17.871], [7.261, 4.817, 21.74], [2.014, 1.179, 19.584], [4.418, 10.052, 23.76], [6.082, 10.194, 20.147], [9.664, 10.06, 23.752], [8.514, 1.31, 23.323], [7.258, 1.31, 21.738], [6.266, 6.88, 14.754], [6.143, 6.514, 20.062], [9.987, 1.313, 21.939], [4.732, 1.303, 21.938], [3.307, 9.773, 19.538], [0.678, 6.521, 20.078], [4.737, 4.806, 21.947], [3.267, 8.301, 23.335], [6.804, 4.126, 17.931], [7.272, 8.284, 19.636], [8.515, 4.809, 23.327], [8.334, 0.165, 14.749], [5.849, 10.055, 22.227], [5.769, 8.61, 18.271], [8.503, 9.936, 19.327], [8.584, 6.695, 19.458], [2.011, 1.314, 21.75], [4.735, 8.303, 21.944], [1.733, 10.091, 14.547], [7.225, 6.561, 23.706], [1.287, 3.067, 19.987], [0.606, 6.56, 22.235], [5.854, 6.556, 22.232], [3.27, 4.803, 23.34], [2.763, 9.051, 15.96], [6.132, 1.21, 18.017], [1.302, 5.611, 17.781], [2.003, 4.18, 15.548], [4.043, 10.394, 16.81], [9.256, 4.574, 18.011], [2.873, 7.857, 17.605], [9.917, 6.144, 15.659], [4.254, 8.566, 14.876], [2.878, 4.255, 12.246], [8.674, 6.953, 13.471], [1.221, 0.753, 17.802], [2.393, 5.779, 16.324], [4.831, 10.291, 18.632], [0.286, 8.362, 18.063], [4.681, 6.668, 18.423], [1.943, 7.132, 15.178], [4.516, 4.608, 13.673], [8.073, 6.377, 15.354], [5.368, 4.794, 15.192], [3.184, 6.699, 19.926], [0.433, 6.586, 13.686], [3.727, 4.503, 18.629], [6.612, 9.618, 14.616], [7.38, 4.652, 15.392], [5.202, 1.084, 15.385]]}, "structure_after_r2SCAN": {"cell_angstrom": [10.5, 10.5, 29.0], "elements": "Si O O Si O O O O O O O O O O Si O O O O Si O Si O Si O O O Si O O Si O Si Si O O O O O Si O O Si Si Si Si Si O O O O O O Si Si O O O Si Si Si Si O O O O O O Si Si O O O O Hf O O Hf Hf O O Hf O O O O O Hf Hf O O Hf Hf O O Hf O O O O O Hf O O O Hf Hf Hf O O Hf O O O Hf O O O O O O O O Hf O Hf Hf Hf Hf O O O O O O O O Hf Hf Hf Hf O O O O O O O O Sm O O Ti Ti O Sm O O Ti Ti O Sm O O O Sm", "tags": "1001111100110100100000001010110110011001000101000001100100111100111110012212212222211111122211212111212122211212122211221122112121112212122211111111111111111111111111", "positions_angstrom": [[5.125, 5.029, 9.792], [6.033, 1.217, 6.275], [3.886, 8.082, 8.591], [5.815, 7.869, 11.076], [10.474, 1.904, 11.129], [10.003, 7.11, 11.328], [0.31, 0.32, 9.182], [6.301, 3.966, 10.19], [4.447, 2.524, 8.001], [1.002, 2.716, 5.238], [9.825, 2.692, 15.279], [7.97, 2.501, 11.565], [8.086, 0.843, 7.96], [1.442, 7.709, 9.696], [3.244, 1.565, 8.531], [6.092, 9.52, 7.807], [3.73, 4.37, 10.171], [9.304, 9.105, 8.009], [6.905, 5.936, 6.003], [1.547, 9.244, 5.842], [5.449, 5.414, 8.254], [9.769, 4.477, 8.47], [0.288, 3.91, 7.37], [2.596, 6.413, 5.965], [4.767, 2.843, 15.868], [10.462, 9.365, 5.562], [8.593, 0.156, 10.365], [6.982, 0.121, 6.977], [5.249, 8.099, 12.543], [7.445, 7.764, 11.078], [2.14, 1.703, 5.853], [8.264, 5.177, 11.324], [8.457, 6.72, 11.744], [4.805, 9.402, 8.778], [7.857, 9.764, 5.909], [8.831, 3.48, 9.327], [1.643, 0.027, 11.716], [8.753, 5.523, 7.78], [1.642, 5.239, 5.367], [0.579, 3.086, 14.359], [5.622, 3.816, 6.102], [9.032, 7.354, 5.946], [8.516, 5.862, 6.216], [9.005, 1.256, 11.517], [4.952, 2.414, 6.451], [1.102, 0.93, 10.48], [9.152, 8.893, 6.374], [4.192, 6.049, 5.945], [2.104, 0.169, 5.301], [2.278, 7.878, 5.26], [9.487, 4.816, 5.355], [2.464, 1.764, 9.981], [9.052, 0.451, 12.891], [5.515, 5.344, 6.618], [2.284, 7.912, 8.342], [5.394, 9.217, 10.264], [2.138, 6.531, 7.52], [2.01, 1.713, 7.489], [9.209, 10.5, 8.871], [2.084, 0.39, 13.297], [0.778, 6.457, 10.484], [7.832, 3.792, 10.596], [3.814, 0.082, 8.369], [1.738, 9.137, 7.445], [0.218, 5.288, 9.53], [1.722, 5.902, 11.663], [5.282, 6.455, 10.558], [3.65, 0.709, 13.434], [5.539, 8.021, 14.117], [0.465, 4.179, 5.78], [3.65, 2.209, 5.503], [7.25, 1.425, 15.23], [6.863, 9.765, 23.461], [1.615, 2.754, 23.478], [7.226, 1.066, 19.372], [1.615, 9.759, 23.466], [4.058, 6.251, 23.527], [9.594, 6.225, 17.689], [5.487, 2.754, 21.986], [9.302, 2.758, 23.524], [6.862, 2.762, 23.454], [0.242, 9.76, 21.994], [9.304, 6.261, 23.518], [1.362, 1.84, 13.644], [7.786, 6.888, 16.742], [0.43, 9.757, 19.838], [4.059, 5.453, 16.011], [1.718, 4.648, 19.417], [7.438, 4.399, 19.439], [1.615, 6.261, 23.476], [4.058, 2.749, 23.522], [0.244, 2.761, 22.003], [8.242, 2.926, 16.505], [3.552, 1.342, 18.804], [9.628, 4.509, 21.709], [9.765, 10.023, 17.819], [1.651, 8.007, 21.514], [9.343, 9.621, 15.911], [5.712, 2.773, 19.836], [0.342, 4.093, 13.109], [6.899, 8.009, 21.509], [1.597, 7.921, 19.309], [9.626, 8.01, 21.703], [8.261, 2.695, 19.885], [1.654, 4.512, 21.521], [8.157, 8.009, 23.091], [2.907, 1.002, 23.099], [4.758, 2.754, 18.022], [8.538, 1.298, 17.678], [6.901, 4.517, 21.505], [1.723, 0.897, 19.375], [4.058, 9.752, 23.525], [5.752, 9.914, 19.925], [9.304, 9.76, 23.517], [8.154, 1.009, 23.088], [6.898, 1.01, 21.503], [6.06, 6.557, 14.532], [5.865, 6.217, 19.86], [9.626, 1.012, 21.704], [4.371, 1.002, 21.703], [2.984, 9.488, 19.372], [0.346, 6.202, 19.795], [4.376, 4.506, 21.712], [2.907, 8.001, 23.1], [6.462, 3.901, 17.705], [6.978, 8.018, 19.424], [8.154, 4.509, 23.091], [8.231, -0.102, 14.585], [5.488, 9.755, 21.992], [5.502, 8.359, 18.042], [8.191, 9.652, 19.14], [8.272, 6.436, 19.241], [1.651, 1.014, 21.515], [4.375, 8.003, 21.709], [1.566, 9.72, 14.287], [6.864, 6.26, 23.47], [0.962, 2.765, 19.767], [0.245, 6.26, 22.0], [5.493, 6.256, 21.997], [2.91, 4.502, 23.105], [2.52, 8.732, 15.79], [5.815, 0.913, 17.767], [1.013, 5.262, 17.538], [1.736, 3.954, 15.175], [3.662, 10.138, 16.684], [8.95, 4.285, 17.841], [2.622, 7.569, 17.445], [9.685, 5.793, 15.516], [4.171, 8.411, 14.836], [2.693, 3.849, 12.011], [8.53, 6.842, 13.363], [0.915, 0.547, 17.604], [2.193, 5.403, 16.152], [4.497, 10.006, 18.445], [0.038, 8.065, 17.837], [4.453, 6.33, 18.156], [1.82, 6.837, 15.064], [4.408, 4.205, 13.397], [7.874, 6.092, 15.168], [5.191, 4.423, 14.949], [2.881, 6.341, 19.711], [0.301, 6.277, 13.567], [3.337, 4.161, 18.257], [6.569, 9.276, 14.459], [7.178, 4.337, 15.171], [5.017, 0.663, 15.199]]}, "notes_on_the_results": {"known_limit": "Where our DFT code holds a lanthanide's 4f shell in the core, it uses pslibrary's PAW files with an added f projector. That projector was set by agreement with VASP, so a repeat in VASP isn't wholly independent. "}, "run_times": ["melt and quench of 2 cells with the learned potential PET-MAD, 64 runs (166 atoms): 2,433 to 7,972 s each on 4 vCPUs (AMD EPYC, Intel Xeon).", "r²SCAN relaxation in our DFT code, 128 runs (166 atoms): 126 to 1,040 s each on 16 vCPUs (AMD EPYC, Intel Xeon).", "HSE06 single point in our DFT code, 4 runs (166 atoms): 474 to 921 s each on 16 vCPUs (AMD EPYC)."]}